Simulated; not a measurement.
{"formula": "LiCu3Ru2O6", "space_group": "C2/m", "property": "magnetic ordering temperature, exchange couplings and magnons", "method": {"name": "r²SCAN fit to collinear orders' energies, with a classical Monte Carlo", "program": "The DFT code and UppASD 6.0.2", "known_error": "On insulators in our tests, it came within a quarter of the measured ordering temperature for 8 of 17, and was mostly too high."}, "notes": ["The couplings are from the energies of collinear orders, with the relaxed crystal held. 21 runs were made, in cells of up to 24 atoms. The k-meshes have 75 to 180 points.", "The magnons are from linear spin-wave theory without anisotropy.", "The Curie–Weiss temperature is much rougher than an ordering temperature, and can have the wrong sign where couplings compete.", "A coupling's neighbours are the number of such pairs that an atom of its first site has, on average.", "With the same couplings, quantum spins S would have mean-field and Curie–Weiss temperatures (S + 1)/S times as large as these classical ones.", "The remaining notes are on the crystal's structure and ground state.", "r²SCAN binds monovalent Cu in oxides too weakly against divalent Cu and the metal, by about 0.1 eV for each Cu atom in our test against measurement. So it makes Cu₂O unstable against CuO and Cu, though the real one is stable.", "r²SCAN can choose the wrong magnetic order, or give one to a crystal that really has none."], "caution": "Some of these results are doubtful; see the notes after them.", "values": {"neel_temperature_K": 158, "mean_field_temperature_K": 372, "curie_weiss_temperature_K": 348, "model_keeps_the_order": true, "magnon_bandwidth_meV": 216, "fastest_magnon_speed_km_per_s": 4.6, "slowest_magnon_speed_km_per_s": 2.6, "mean_spins_with_what_they_induce_μB": {"Ru": 2.0}, "chief_couplings": [{"pair": "Ru–Ru", "distance_Å": 2.96, "neighbours": 1, "spins": "parallel", "J_meV": 39.6}, {"pair": "Ru–Ru", "distance_Å": 2.96, "neighbours": 2, "spins": "parallel", "J_meV": 34.7}, {"pair": "Ru–Ru", "distance_Å": 5.13, "neighbours": 2, "spins": "parallel", "J_meV": -2.4}, {"pair": "Ru–Ru", "distance_Å": 5.13, "neighbours": 4, "spins": "parallel", "J_meV": -2.1}, {"pair": "Ru–Ru", "distance_Å": 5.92, "neighbours": 2, "spins": "parallel", "J_meV": -1.4}, {"pair": "Ru–Ru", "distance_Å": 6.07, "neighbours": 2, "spins": "opposed", "J_meV": -0.8}, {"pair": "Ru–Ru", "distance_Å": 6.07, "neighbours": 2, "spins": "opposed", "J_meV": -0.7}, {"pair": "Ru–Ru", "distance_Å": 6.76, "neighbours": 2, "spins": "opposed", "J_meV": -0.8}, {"pair": "Ru–Ru", "distance_Å": 7.37, "neighbours": 4, "spins": "opposed", "J_meV": 0.4}]}, "structure": {"cell": {"a": 5.132, "b": 8.878, "c": 6.078, "beta": 106.62}, "sites": [["Li", "2a", 0, 0, 0], ["Cu", "2d", 0, 0.5, 0.5], ["Cu", "4h", 0, 0.1745, 0.5], ["Ru", "4g", 0, 0.3336, 0], ["O", "4i", 0.4084, 0, 0.1874], ["O", "8j", 0.1094, 0.1725, 0.813]], "relaxed_in": "r²SCAN", "starting_structure": "a calculated one, made by putting other elements into a structure from the Materials Project or the Crystallography Open Database and relaxing it with the learned potential PET-OMat"}, "ground_state": {"method": "r²SCAN", "program": "dft", "energy_above_hull_meV_per_atom": 15, "magnetic_order": "antiferromagnetic"}, "notes_on_the_results": {"notes": ["They are fitted to E = −Σ J e·e over pairs of unit vectors, so a positive J favours parallel spins. There are 11 couplings, out to 7.4 Å, which take in those of longer bonds. Of the couplings, 2 are too small to tell from none, and taken as none. The fit has no separate term for one bond within that reach, at 5.92 Å, so its coupling is either missing or taken in by others. The fit misses the energies by 0.72 meV per spin, where those energies span 110 meV per spin. With only 7 of the couplings it misses by 1.4, so the others may be standing in for something else, and the results are rough.", "All of one atom's couplings add up to: Ru +96.2 meV. In such a sum each counts as positive where it favours this order. In the model, parallel spins lie 3.1 meV per spin above this order, with the structure held.", "In the model this order is stable against every small turn, so no spiral, canting or other order lies lower.", "The remaining notes are on the crystal's structure and ground state.", "Without a U, the gap in r²SCAN of a compound with moments on an open d shell can be several times too narrow.", "The ground state leaves out spin–orbit coupling, which is strong on Ru, and can change or remove the moments, and with them the order and any gap."]}, "run_times": {"this_property": ["r²SCAN single point, 19 runs (24 atoms, spin-polarised): from 11 s (75 k-points) to 73 s (84 k-points) on 16 vCPUs, summing to 9.4 min.", "r²SCAN single point, 2 runs (12 atoms, 180 k-points, spin-polarised): 28 to 54 s each on 4 vCPUs (Intel Xeon).", "UppASD, classical Heisenberg Monte Carlo temperature scan with the model's ground state and spin waves (4 spins and 42 couplings per cell, supercells of some thousands of spins): 18 s on 16 vCPUs (AMD EPYC).", "Together these used 2.7 vCPU-hours."]}}